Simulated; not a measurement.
{"formula": "C5H9N2O8Sm", "space_group": "C222_1", "property": "effective masses", "method": {"name": "r²SCAN+rVV10 without spin–orbit coupling or phonons, as the bare bands' conductivity masses, averaged over each edge's carriers at 300 K", "program": "Our DFT code and BoltzTraP2 26.3.1"}, "notes": ["A carrier's mass is the harmonic mean over directions.", "The distance to the next band is the least at one k-point, among the states within 0.1 eV of the edge.", "Real 4f levels, which are left out, can lie within the gap, and then take the place of a band edge.", "Values are capped at 50 mₑ. A heavier mass is only rough, and the interpolation's noise can make it far too light.", "Coordinates of k are in the reciprocal axes of the conventional cell.", "The remaining notes are on the crystal's structure and ground state.", "Sm is calculated as trivalent, with its 4f electrons held in the core, so their moment and levels are left out. Its PAW file is pslibrary's, regenerated with an added f projector that was set by agreement with VASP.", "Sm's empty 4f level may really lie below the conduction band, and narrow the gap.", "The gap in r²SCAN+rVV10 is usually too narrow, unless a real 4f level lies inside it."], "caution": "Some of these results are doubtful; see the notes after them.", "structure": {"cell": {"a": 6.688, "b": 18.752, "c": 8.468}, "sites": [["N", "8c", 0.1383, 0.0606, 0.1672], ["H", "4a", 0.7391, 0, 0], ["H", "4b", 0, 0.151, 0.25], ["H", "4b", 0, 0.8164, 0.25], ["H", "8c", 0.1562, 0.0066, 0.1725], ["H", "8c", 0.1783, 0.2121, 0.4595], ["H", "8c", 0.2341, 0.0907, 0.1014], ["Sm", "4b", 0, 0.3569, 0.25], ["C", "4a", 0.5739, 0, 0], ["C", "4b", 0, 0.0929, 0.25], ["C", "4b", 0, 0.8752, 0.25], ["C", "8c", 0.2236, 0.2578, 0.5339], ["O", "8c", 0.0157, 0.4496, 0.4337], ["O", "8c", 0.1631, 0.0935, 0.725], ["O", "8c", 0.1774, 0.319, 0.4867], ["O", "8c", 0.1823, 0.2548, 0.1589]], "relaxed_in": "r²SCAN+rVV10", "starting_structure": "a measured one from the Crystallography Open Database"}, "values": {"electron_mass_mₑ": 6.7, "electron_masses_by_direction_mₑ": {"along c": 3.2, "along a": 7.2, "along b": "over 50"}, "electron_density_of_states_mass_mₑ": 8.6, "effective_density_of_conduction_states_at_300_K_per_cm3": 6.4e+20, "conduction_bottom_at": "zone-boundary point k = (0.5, 0.5, 0)", "distance_to_the_next_conduction_band_eV": 0.02, "hole_mass_mₑ": 8.4, "hole_masses_by_direction_mₑ": {"along c": 4.3, "along b": 16, "along a": 16}, "hole_density_of_states_mass_mₑ": 7.8, "effective_density_of_valence_states_at_300_K_per_cm3": 5.5e+20, "valence_top_at": "Γ", "distance_to_the_next_valence_band_eV": 0.0}, "ground_state": {"method": "r²SCAN+rVV10", "program": "our DFT code", "energy_above_hull_meV_per_atom": 131, "magnetic_order_without_4f_moments": "none"}, "notes_on_the_results": {"notes": ["Electrons, whose edge lies at the zone-boundary point k = (0.5, 0.5, 0): 3.25 mₑ along c, 7.18 along a and 590 along b, with a harmonic mean of 6.68. Their density-of-states mass, with all bands and valleys, is 8.64 mₑ. At the edge's own wavevector, the next band lies 0.03 eV higher. Among the states within 0.1 eV of the edge, that vertical distance falls to about 0.02 eV."], "on_the_method": {"known_error": "We have no test on bands as narrow as its electrons' and holes', whose masses depend strongly on the functional, and whose real carriers often hop as small polarons."}}, "run_times": {"this_property": ["Our DFT code, r²SCAN+rVV10 single point with band energies, 5 runs (50 atoms, 24 k-points): from 21 s (bands at 27 k-points) to 93 s (bands at 320 k-points) on 16 vCPUs (AMD EPYC), summing to 4.5 min.", "BoltzTraP2, band interpolation and Boltzmann transport (50 atoms, 16 bands, 250 irreducible k-points): 6 s on 4 vCPUs (Intel Xeon).", "Together these used 73 vCPU-minutes."]}}